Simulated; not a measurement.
{"formula": "CrO3", "space_group": "Pnma", "property": "band gap", "method": {"name": "HSE06, without phonons or spin–orbit coupling, but for the values that name the coupling", "program": "dft", "known_error": "We have no test on chromates, and in our tests on 35 oxides of other early transition metals with wide gaps, HSE06 lay 1.0 eV above the measured edge of absorption on average."}, "notes": ["The chromate ion also absorbs light below this gap, by an excitation within the ion, so the gap is no edge of absorption.", "Coordinates of k are in the reciprocal axes of the conventional cell."], "values": {"band_gap_eV": 2.67, "gap_type": "indirect", "valence_top_at": "zone-boundary point k = (0.5, 0, 0)", "conduction_bottom_at": "Γ", "least_direct_gap_eV": 2.71, "least_direct_gap_at": "Γ", "band_gap_with_spin_orbit_eV": 2.67}, "measured": ["Measured on CrO3 (Ama2): band gap 2.0 eV.", "Measured on CrO3 (phase not stated): optical gap 2.0 eV (crystalline phase).", "Measured on CrO3 (Ama2): optical gap 2.0 eV.", "Measured on CrO3 (Ama2): optical gap 2.0 eV (crystalline)."], "structure": {"cell": {"a": 5.573, "b": 7.77, "c": 5.006}, "sites": [["Cr", "4c", 0.2366, 0.25, 0.0595], ["O", "4c", 0.0305, 0.25, 0.3165], ["O", "8d", 0.1988, 0.088, 0.8786]], "relaxed_in": "r²SCAN+rVV10", "starting_structure": "a calculated one from the Materials Project"}, "ground_state": {"method": "r²SCAN+rVV10", "program": "dft", "energy_above_hull_meV_per_atom": 64, "band_gap_eV": 1.57, "magnetic_order": "none"}, "notes_on_the_results": {"notes": ["Spin–orbit coupling doesn't change the gap in r²SCAN on this structure, and so is taken not to change HSE06's.", "The remaining notes are on the crystal's structure and ground state.", "The crystal's relaxation began in space group Pna2_1 with 16 atoms in the primitive cell, and ended within 0.03 Å of the higher symmetry of space group Pnma.", "Another structure of this formula, one from the Materials Project in space group Ama2, lies 21 meV per atom below the crystal."]}, "run_times": {"this_property": ["HSE06 single point with band energies (16 atoms, 54 k-points, bands at 6 k-points): 43 s on 16 vCPUs (Intel Xeon).", "r²SCAN single point, 2 runs (16 atoms): 11 s (54 k-points) and 29 s (180 k-points) on 4 vCPUs (Intel Xeon).", "r²SCAN single point with band energies (16 atoms, 54 k-points, bands at 72 k-points): 9 s on 16 vCPUs (Intel Xeon).", "r²SCAN single point with band energies (16 atoms, 54 k-points, bands at 15 k-points): 14 s on 4 vCPUs (Intel Xeon).", "r²SCAN+SOC single point with band energies (16 atoms, 54 k-points, with a search for the band edges over many further k-points): 19 s on 16 vCPUs (Intel Xeon).", "Together these used 23 vCPU-minutes.", "Of these, the runs added for a study of the band edges with spin–orbit coupling (methods run: r²SCAN, r²SCAN+SOC) used 11 vCPU-minutes.", "A calculation may also rest on runs that weren't added for it."]}}